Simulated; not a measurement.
{"material": "amorphous Si₀.₇Zn₀.₃O₁.₇ on monolayer WS₂", "family": "amorphous insulators on monolayer channels", "design": {"channel": "WS2", "host": "Si", "guest": "Zn", "share": 0.3, "nitrogen": 0}, "what": "one periodic stack of amorphous Si₀.₇Zn₀.₃O₁.₇ and monolayer WS₂, with two interfaces", "formula": "W12Zn15H8O89S24Si35", "method": "A stack is periodic, with one perfect trigonal prismatic sheet of 12 formula units between the two faces of a film of the insulator. The film was melted and quenched alone by the learned potential PET-MAD, with every mass set to 25 u, and four hydrogens on each face, which extra anions balance (two H₂O in an oxide). Restraints kept it within 21 Å, the anions apart, and each hydrogen on an anion near its face. That potential, with D3's dispersion, laid the sheet on the film and set the stack's height. Then r²SCAN+rVV10 relaxed its atoms for up to about eight steps at Γ, and r²SCAN at one other k-point lined up the sheet and the film's middle by the potentials at their atoms. The insulator's edges are medians over 6 cells of the glass alone, which PET-MAD quenched and r²SCAN relaxed. They are from PBE0 with 1/ε∞ of exact exchange, in one snapshot of PET-MAD's zero-point and 300 K vibrations. The sheet is cut from the 2H crystal, as r²SCAN+rVV10 relaxes that. Its edges are the free sheet's in HSE06, each moved as spin–orbit coupling moves r²SCAN's. The code is our DFT code, but for the crystal, the spin–orbit shifts and the glass's ε∞, which are VASP's.", "check_against_measurements": {"summary": "This method failed its check, against 20 barriers for holes by photoemission on MoS₂ and WS₂ of one or more layers. A change of insulator was 1.31 eV off (root mean square), where 0.5 was allowed and predicting no change gives 1.28. The values were 1.0 eV off, and the worst, one each of TiO₂ and ZnO, 2.5 eV. Three changes of channel on silica were 0.95 eV off, against 0.57. Six conduction edges by internal photoemission were from 0.4 eV too low to 1.4 eV too high. These figures are from before hydrogen was tethered to the anions in the melt. The channel's gap, which the barrier for electrons subtracts, is unchecked, as are the density, the permittivity and the bonds.", "properties": {}}, "caveats": ["The barriers rest on the dipoles of the film's faces, which the potential and the assumed amount of hydrogen set, and the standard errors leave that out. The potential feels no long-range field, and nothing keeps a film unpolarised. So a stack's barriers are for the film's middle, between faces whose own can differ by 2 eV. An insulator that is grown on a sheet may meet it quite differently, and its screening of the sheet's gap isn't included.", "A stack has a gap if r²SCAN gives it over 0.3 eV at its one k-point. The others are averaged in, and the mean is unsound if they are the majority.", "By our own rule, a cell is partly crystallised if its cations' strongest Bragg peak is over half a perfect crystal's. Glassy ones have 0.15 to 0.4 of it, and some lie between.", "The hybrid's gaps of these glasses can miss those of real films by about 2 eV either way. Silica's is 9.9 eV against a measured 8.9 (Afanas'ev and Stesmans, 2000).", "The quick quench leaves defects in some films, such as molecules of water, or silicon with under four anions."], "against_photoemission": "This very pair wasn't compared. In the check's SiO₂ on monolayer WS₂, the barrier for holes is 0.97 eV above one group's measured value. In the check's SiO₂ on multilayer WS₂, the insulator's conduction edge over the channel's valence edge is 0.59 eV above one group's measured value, and the barrier for holes is 0.85 eV above one group's measured value. This design may miss by another amount.", "this_stack": {"electron_barrier_ev": 1.665, "hole_barrier_ev": 3.846, "r2scan_gap_at_one_k_point_ev": 2.215}, "mean_of_all_stacks": {"electron_barrier_ev": 1.746, "hole_barrier_ev": 3.765, "percent_with_a_gap": 100.0}, "partly_crystallised": false, "strongest_bragg_peak_of_the_cations": 0.199, "closest_pair_across_without_hydrogen": {"atoms": "S–Zn", "angstrom": 2.33}, "hydrogens_on_no_anion": 0, "oxygens_with_two_or_more_hydrogens": 1, "silicons_with_under_four_anions": 0, "quench_ps": 14.7, "structure_from_learned_potential": {"lattice_angstrom": [[10.97, 0.0, 0.0], [-5.485, 9.5, 0.0], [0.0, 0.0, 26.697]], "sites_fractional": [["W", 0.1657, 0.6452, 0.0467], ["S", 0.8303, 0.3093, 0.9884], ["S", 0.8326, 0.3118, 0.1052], ["W", 0.3321, 0.9786, 0.0469], ["S", 0.9988, 0.6429, 0.9878], ["S", 0.9985, 0.6456, 0.104], ["W", 0.1665, 0.1452, 0.0459], ["S", 0.8322, 0.8124, 0.9867], ["S", 0.8333, 0.8126, 0.1028], ["W", 0.3333, 0.4779, 0.0464], ["S", 0.999, 0.1454, 0.988], ["S", 0.9989, 0.1437, 0.1042], ["W", 0.4989, 0.8116, 0.0468], ["S", 0.1659, 0.4779, 0.9884], ["S", 0.1645, 0.4747, 0.105], ["W", 0.499, 0.3119, 0.0472], ["S", 0.1673, 0.9793, 0.9873], ["S", 0.1635, 0.9778, 0.1046], ["W", 0.6653, 0.6454, 0.0456], ["S", 0.3337, 0.3124, 0.988], ["S", 0.3309, 0.3114, 0.1054], ["W", 0.8314, 0.9782, 0.0457], ["S", 0.498, 0.6456, 0.9874], ["S", 0.499, 0.6445, 0.1043], ["W", 0.6651, 0.144, 0.0473], ["S", 0.3328, 0.8117, 0.9886], ["S", 0.332, 0.8115, 0.1054], ["W", 0.8317, 0.4773, 0.0464], ["S", 0.4997, 0.1452, 0.9887], ["S", 0.4985, 0.1451, 0.1059], ["W", 0.9994, 0.812, 0.0452], ["S", 0.6653, 0.4775, 0.9879], ["S", 0.6667, 0.4811, 0.1049], ["W", 0.9973, 0.3101, 0.0461], ["S", 0.6643, 0.9784, 0.9884], ["S", 0.6665, 0.9775, 0.1054], ["Zn", 0.8442, 0.7631, 0.4757], ["O", 0.3017, 0.8773, 0.6071], ["Si", 0.8439, 0.604, 0.783], ["O", 0.5287, 0.745, 0.5024], ["O", 0.3763, 0.3953, 0.3005], ["Si", 0.6295, 0.0147, 0.2873], ["O", 0.7868, 0.4103, 0.6404], ["O", 0.049, 0.0319, 0.6018], ["Si", 0.6892, 0.9742, 0.8539], ["Si", 0.585, 0.0895, 0.5465], ["Zn", 0.9603, 0.8707, 0.6469], ["Si", 0.7113, 0.273, 0.4601], ["Si", 0.6634, 0.0957, 0.7494], ["O", 0.7466, 0.2533, 0.7269], ["O", 0.3844, 0.6055, 0.4036], ["O", 0.8984, 0.9265, 0.3701], ["O", 0.2774, 0.0792, 0.5583], ["O", 0.1732, 0.2192, 0.8946], ["Si", 0.2174, 0.1417, 0.6002], ["O", 0.7354, 0.9273, 0.4437], ["Si", 0.4759, 0.5865, 0.5229], ["O", 0.7165, 0.0707, 0.8021], ["O", 0.4722, 0.604, 0.8111], ["O", 0.2818, 0.5807, 0.3046], ["O", 0.8781, 0.3291, 0.4565], ["Si", 0.2838, 0.9342, 0.5542], ["O", 0.0589, 0.6121, 0.4646], ["O", 0.0917, 0.2561, 0.7198], ["O", 0.5845, 0.9188, 0.3394], ["O", 0.7922, 0.5172, 0.73], ["O", 0.3638, 0.8359, 0.6981], ["O", 0.8643, 0.629, 0.5127], ["O", 0.7875, 0.8582, 0.5354], ["O", 0.8814, 0.6787, 0.6167], ["O", 0.3034, 0.1713, 0.6528], ["Zn", 0.9781, 0.0428, 0.5364], ["O", 0.6056, 0.9048, 0.2424], ["O", 0.2394, 0.2917, 0.5806], ["O", 0.6155, 0.1448, 0.425], ["O", 0.1532, 0.3975, 0.4471], ["Si", 0.4268, 0.3194, 0.6772], ["Si", 0.9954, 0.276, 0.4607], ["Si", 0.3144, 0.4555, 0.4297], ["O", 0.4018, 0.4683, 0.481], ["O", 0.6038, 0.5687, 0.5463], ["O", 0.6711, 0.7235, 0.1973], ["Si", 0.3864, 0.0768, 0.292], ["O", 0.3786, 0.0634, 0.8636], ["O", 0.6764, 0.0233, 0.5232], ["O", 0.9496, 0.1605, 0.4135], ["O", 0.3796, 0.7781, 0.7941], ["O", 0.9528, 0.7733, 0.7713], ["O", 0.8617, 0.5466, 0.3886], ["Zn", 0.7272, 0.7069, 0.5953], ["Si", 0.6374, 0.704, 0.7987], ["O", 0.5893, 0.4389, 0.3615], ["Zn", 0.3573, 0.8733, 0.8739], ["O", 0.0479, 0.9301, 0.8721], ["O", 0.0299, 0.3706, 0.2946], ["O", 0.3919, 0.1826, 0.3351], ["Si", 0.3711, 0.521, 0.2717], ["O", 0.7639, 0.8423, 0.651], ["O", 0.0876, 0.6526, 0.2941], ["Si", 0.9284, 0.5577, 0.6234], ["O", 0.2255, 0.8815, 0.7727], ["Si", 0.3279, 0.4408, 0.6095], ["O", 0.1655, 0.7548, 0.8867], ["O", 0.7075, 0.8406, 0.8346], ["O", 0.3747, 0.5678, 0.5702], ["O", 0.0338, 0.8689, 0.3016], ["O", 0.6508, 0.7574, 0.7407], ["Zn", 0.4636, 0.7196, 0.3505], ["O", 0.5388, 0.0917, 0.2807], ["Si", 0.7062, 0.5168, 0.4053], ["O", 0.8942, 0.9975, 0.7298], ["O", 0.1059, 0.77, 0.3824], ["Zn", 0.68, 0.4572, 0.5229], ["Si", 0.9562, 0.2103, 0.272], ["Si", 0.2358, 0.403, 0.713], ["O", 0.0844, 0.523, 0.3753], ["Zn", 0.2403, 0.1108, 0.8678], ["O", 0.9045, 0.5374, 0.82], ["Si", 0.1151, 0.5276, 0.3163], ["Si", 0.1272, 0.8019, 0.3228], ["Si", 0.4221, 0.339, 0.3493], ["O", 0.5568, 0.3035, 0.6939], ["O", 0.5952, 0.1043, 0.6052], ["O", 0.9854, 0.9595, 0.4645], ["O", 0.9264, 0.7504, 0.2041], ["Si", 0.6783, 0.8873, 0.5038], ["O", 0.429, 0.9875, 0.5226], ["Si", 0.0196, 0.6488, 0.5198], ["O", 0.983, 0.2264, 0.2131], ["O", 0.6703, 0.3977, 0.4508], ["Si", 0.6534, 0.7866, 0.2487], ["O", 0.6592, 0.2509, 0.5203], ["O", 0.5282, 0.661, 0.283], ["Zn", 0.1502, 0.3667, 0.1877], ["O", 0.1299, 0.0531, 0.7658], ["O", 0.2419, 0.4552, 0.6556], ["Si", 0.0296, 0.1246, 0.7587], ["O", 0.1408, 0.8121, 0.5281], ["O", 0.8121, 0.0613, 0.8935], ["Si", 0.7415, 0.8934, 0.7057], ["O", 0.5414, 0.9236, 0.8799], ["O", 0.4666, 0.44, 0.6337], ["O", 0.9941, 0.547, 0.5676], ["O", 0.2897, 0.9151, 0.3114], ["O", 0.7922, 0.1356, 0.2901], ["Zn", 0.1865, 0.7677, 0.6621], ["Zn", 0.0502, 0.5615, 0.862], ["Si", 0.9063, 0.9991, 0.423], ["O", 0.1042, 0.8849, 0.6889], ["O", 0.98, 0.2018, 0.5125], ["Si", 0.727, 0.3739, 0.698], ["O", 0.7078, 0.6076, 0.806], ["Zn", 0.9767, 0.0619, 0.8782], ["Si", 0.0247, 0.61, 0.4059], ["O", 0.3224, 0.4914, 0.2156], ["O", 0.3263, 0.1074, 0.2409], ["O", 0.0415, 0.588, 0.6654], ["O", 0.7967, 0.853, 0.2806], ["O", 0.6629, 0.9888, 0.7046], ["Si", 0.367, 0.8848, 0.7551], ["O", 0.706, 0.6495, 0.4279], ["Zn", 0.1239, 0.3404, 0.8606], ["Si", 0.0991, 0.8976, 0.7487], ["Si", 0.3314, 0.6104, 0.8004], ["O", 0.3618, 0.3661, 0.7229], ["O", 0.4974, 0.0453, 0.7584], ["O", 0.0107, 0.1767, 0.8118], ["O", 0.0143, 0.1093, 0.2958], ["O", 0.2225, 0.542, 0.8453], ["Zn", 0.6476, 0.0106, 0.4015], ["O", 0.2564, 0.5284, 0.749], ["Zn", 0.4813, 0.9642, 0.6484], ["Si", 0.94, 0.9447, 0.3116], ["O", 0.9888, 0.3802, 0.8943], ["O", 0.3264, 0.3366, 0.3957], ["H", 0.3542, 0.0855, 0.2095], ["H", 0.7605, 0.7228, 0.1954], ["H", 0.9697, 0.7751, 0.2368], ["H", 0.9697, 0.7061, 0.1858], ["H", 0.1163, 0.8084, 0.8855], ["H", 0.4725, 0.1343, 0.8546], ["H", 0.8946, 0.3051, 0.8874], ["H", 0.0045, 0.8729, 0.8427]]}, "structure_after_r2scan": {"lattice_angstrom": [[10.97, 0.0, 0.0], [-5.485, 9.5, 0.0], [0.0, 0.0, 26.697]], "sites_fractional": [["W", 0.1662, 0.5843, 0.0459], ["S", 0.8311, 0.2484, 0.9872], ["S", 0.8321, 0.2486, 0.1049], ["W", 0.3331, 0.9161, 0.0461], ["S", 0.9994, 0.5827, 0.9871], ["S", 0.9993, 0.5834, 0.105], ["W", 0.1667, 0.0834, 0.0462], ["S", 0.8334, 0.7497, 0.9866], ["S", 0.8336, 0.7491, 0.1038], ["W", 0.3348, 0.4157, 0.0456], ["S", 0.9989, 0.0814, 0.9875], ["S", 0.9986, 0.0819, 0.1047], ["W", 0.4995, 0.7488, 0.046], ["S", 0.1665, 0.416, 0.9875], ["S", 0.1656, 0.4143, 0.1031], ["W", 0.4997, 0.2491, 0.0466], ["S", 0.1672, 0.9177, 0.9874], ["S", 0.1664, 0.9164, 0.1049], ["W", 0.6664, 0.5827, 0.0455], ["S", 0.3344, 0.2489, 0.9872], ["S", 0.3329, 0.2495, 0.1053], ["W", 0.832, 0.9154, 0.0459], ["S", 0.4997, 0.5826, 0.9865], ["S", 0.5001, 0.582, 0.1043], ["W", 0.666, 0.0821, 0.046], ["S", 0.3332, 0.7495, 0.9871], ["S", 0.3335, 0.7497, 0.1049], ["W", 0.8332, 0.4157, 0.0461], ["S", 0.4997, 0.083, 0.9874], ["S", 0.4995, 0.0821, 0.1052], ["W", 0.0001, 0.7498, 0.0456], ["S", 0.6661, 0.4149, 0.9872], ["S", 0.6668, 0.4168, 0.1049], ["W", 0.997, 0.2473, 0.0455], ["S", 0.6655, 0.9152, 0.9871], ["S", 0.6658, 0.9159, 0.1046], ["Zn", 0.8454, 0.7835, 0.4774], ["O", 0.3063, 0.8961, 0.6066], ["Si", 0.8469, 0.6231, 0.7807], ["O", 0.5247, 0.7624, 0.503], ["O", 0.3837, 0.4203, 0.3018], ["Si", 0.6374, 0.0374, 0.2877], ["O", 0.7868, 0.4255, 0.6397], ["O", 0.0467, 0.0492, 0.6012], ["Si", 0.689, 0.9903, 0.8538], ["Si", 0.5858, 0.108, 0.5452], ["Zn", 0.96, 0.8859, 0.6464], ["Si", 0.7127, 0.2947, 0.4595], ["Si", 0.6625, 0.1107, 0.749], ["O", 0.7452, 0.2685, 0.7262], ["O", 0.3872, 0.6212, 0.4028], ["O", 0.8982, 0.9414, 0.3691], ["O", 0.278, 0.0986, 0.5594], ["O", 0.1727, 0.2333, 0.8963], ["Si", 0.2148, 0.1599, 0.6006], ["O", 0.7319, 0.9372, 0.4425], ["Si", 0.4732, 0.6045, 0.5234], ["O", 0.7163, 0.085, 0.8012], ["O", 0.4731, 0.6173, 0.8105], ["O", 0.2895, 0.605, 0.306], ["O", 0.8806, 0.3525, 0.456], ["Si", 0.2853, 0.9543, 0.5545], ["O", 0.0649, 0.6352, 0.4649], ["O", 0.093, 0.2709, 0.7193], ["O", 0.596, 0.9429, 0.34], ["O", 0.7876, 0.5322, 0.7286], ["O", 0.3663, 0.8467, 0.6971], ["O", 0.8661, 0.647, 0.512], ["O", 0.785, 0.8769, 0.5348], ["O", 0.878, 0.6934, 0.6158], ["O", 0.2995, 0.1901, 0.6532], ["Zn", 0.9741, 0.0616, 0.5368], ["O", 0.6133, 0.9299, 0.2421], ["O", 0.2372, 0.31, 0.5806], ["O", 0.621, 0.1679, 0.4234], ["O", 0.15, 0.4047, 0.4415], ["Si", 0.4263, 0.3367, 0.6771], ["Si", 0.992, 0.2925, 0.4584], ["Si", 0.3161, 0.4711, 0.4289], ["O", 0.3944, 0.485, 0.4824], ["O", 0.6031, 0.5879, 0.5458], ["O", 0.6695, 0.7485, 0.1947], ["Si", 0.3942, 0.0995, 0.292], ["O", 0.3733, 0.072, 0.862], ["O", 0.6753, 0.0426, 0.5194], ["O", 0.9301, 0.1701, 0.4121], ["O", 0.3803, 0.792, 0.7939], ["O", 0.9516, 0.7911, 0.7667], ["O", 0.8686, 0.5743, 0.3894], ["Zn", 0.7208, 0.7201, 0.5972], ["Si", 0.6384, 0.7201, 0.7986], ["O", 0.599, 0.4636, 0.3607], ["Zn", 0.3549, 0.8843, 0.8742], ["O", 0.047, 0.9443, 0.8728], ["O", 0.0387, 0.3917, 0.2958], ["O", 0.4017, 0.2059, 0.3351], ["Si", 0.3786, 0.5459, 0.2729], ["O", 0.7636, 0.8578, 0.651], ["O", 0.0945, 0.6741, 0.2944], ["Si", 0.9275, 0.574, 0.6233], ["O", 0.2239, 0.8917, 0.7702], ["Si", 0.3265, 0.4583, 0.6102], ["O", 0.1644, 0.7654, 0.8886], ["O", 0.7066, 0.8562, 0.8345], ["O", 0.3742, 0.5867, 0.5714], ["O", 0.0389, 0.8884, 0.3014], ["O", 0.6506, 0.7736, 0.7404], ["Zn", 0.4776, 0.7455, 0.353], ["O", 0.5465, 0.1141, 0.2813], ["Si", 0.7118, 0.541, 0.4055], ["O", 0.8951, 0.0138, 0.7295], ["O", 0.1148, 0.7944, 0.3821], ["Zn", 0.6821, 0.4776, 0.5231], ["Si", 0.9639, 0.2306, 0.2735], ["Si", 0.2357, 0.4195, 0.7138], ["O", 0.0888, 0.5458, 0.3758], ["Zn", 0.24, 0.1238, 0.8708], ["O", 0.9163, 0.5615, 0.8159], ["Si", 0.1227, 0.5498, 0.317], ["Si", 0.1345, 0.8243, 0.3222], ["Si", 0.4315, 0.3619, 0.3493], ["O", 0.5553, 0.3173, 0.692], ["O", 0.598, 0.118, 0.604], ["O", 0.986, 0.98, 0.4641], ["O", 0.8254, 0.6248, 0.2206], ["Si", 0.6752, 0.9037, 0.5023], ["O", 0.4287, 0.0088, 0.5217], ["Si", 0.0221, 0.6689, 0.5201], ["O", 0.9892, 0.2418, 0.2147], ["O", 0.6738, 0.4206, 0.4506], ["Si", 0.6591, 0.8102, 0.2474], ["O", 0.6599, 0.2703, 0.5196], ["O", 0.5362, 0.6862, 0.2832], ["Zn", 0.1586, 0.3771, 0.1892], ["O", 0.1327, 0.069, 0.7638], ["O", 0.2423, 0.4737, 0.6564], ["Si", 0.0318, 0.1399, 0.7587], ["O", 0.14, 0.8329, 0.5292], ["O", 0.8125, 0.0794, 0.8928], ["Si", 0.7423, 0.91, 0.7059], ["O", 0.5404, 0.9396, 0.8791], ["O", 0.4659, 0.457, 0.6332], ["O", 0.9952, 0.5653, 0.5674], ["O", 0.2967, 0.9376, 0.311], ["O", 0.8002, 0.1583, 0.2921], ["Zn", 0.1901, 0.7842, 0.6611], ["Zn", 0.0496, 0.5747, 0.862], ["Si", 0.9019, 0.0113, 0.4221], ["O", 0.1092, 0.9046, 0.6862], ["O", 0.9803, 0.2198, 0.5102], ["Si", 0.7256, 0.3885, 0.6972], ["O", 0.7127, 0.627, 0.8056], ["Zn", 0.9771, 0.0773, 0.8794], ["Si", 0.0317, 0.6353, 0.4061], ["O", 0.325, 0.5122, 0.2173], ["O", 0.3329, 0.1333, 0.2421], ["O", 0.041, 0.6067, 0.6652], ["O", 0.8046, 0.8746, 0.2781], ["O", 0.6641, 0.0057, 0.7036], ["Si", 0.3671, 0.8966, 0.7541], ["O", 0.7074, 0.6709, 0.4289], ["Zn", 0.1249, 0.3551, 0.862], ["Si", 0.1014, 0.9142, 0.7462], ["Si", 0.3319, 0.6247, 0.8014], ["O", 0.3651, 0.3871, 0.7228], ["O", 0.496, 0.0582, 0.7564], ["O", 0.015, 0.1922, 0.8119], ["O", 0.0213, 0.1298, 0.298], ["O", 0.2253, 0.5576, 0.847], ["Zn", 0.6811, 0.0549, 0.3982], ["O", 0.2536, 0.5422, 0.7504], ["Zn", 0.4859, 0.9799, 0.6486], ["Si", 0.9448, 0.9631, 0.3109], ["O", 0.9875, 0.3943, 0.8943], ["O", 0.3372, 0.3553, 0.3968], ["H", 0.3437, 0.0993, 0.2102], ["H", 0.7278, 0.7039, 0.1944], ["H", 0.8905, 0.6789, 0.2468], ["H", 0.8802, 0.6062, 0.1967], ["H", 0.1159, 0.8197, 0.8875], ["H", 0.4707, 0.1443, 0.8627], ["H", 0.894, 0.3161, 0.8884], ["H", 0.0046, 0.887, 0.8434]]}, "definitions": "The barrier for holes is the channel's valence edge less the insulator's, and that for electrons is the insulator's conduction edge less the channel's. By our own rule, the glass's valence edge passes over one filled level for every 20 anions, which in oxides usually puts it 0.2 to 0.7 eV under the highest, and with nitrogen can put it further. Its conduction edge passes over up to as many empty levels that are spread over fewer than ten atoms.", "run_times": ["r²SCAN and HSE06 on the channel in our DFT code, 2 runs (3 to 12 atoms): 22 to 28 s each on 16 vCPUs (AMD EPYC, Intel Xeon).", "melt, quench and vibrations of the glass with PET-MAD, 6 runs (119 atoms): 2,493 to 3,565 s each on 4 vCPUs (AMD EPYC).", "r²SCAN relaxation of the glass in our DFT code, 6 runs (119 atoms): 314 to 859 s each on 16 vCPUs (AMD EPYC).", "levels of the glass in our DFT code, once with HSE06 and twice with dielectric-dependent PBE0, 6 runs (119 atoms): 268 to 503 s each on 16 vCPUs (AMD EPYC, Intel Xeon).", "melt and quench of the film with PET-MAD, 16 runs (147 atoms): 1,758 to 3,210 s each on 4 vCPUs (AMD EPYC).", "relaxation of the sheet on the film with PET-MAD and D3, 16 runs (183 atoms): 460 to 771 s each on 4 vCPUs (AMD EPYC).", "r²SCAN+rVV10 relaxation of the stack in our DFT code, 16 runs (183 atoms): 66 to 204 s each on 16 vCPUs (AMD EPYC, Intel Xeon)."]}